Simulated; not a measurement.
{"formula": "SrGeN2", "space_group": "P2_1/c", "property": "orbital make-up of the electronic states", "method": {"name": "r²SCAN, with Löwdin's projections of the states", "program": "our DFT code", "known_error": "In our tests on 61 crystals, our DFT code and VASP agreed within 0.05 eV on a centre and 1 point on a share nine times in ten, but another choice of orbitals often changes a share by 10 to 60% of itself, and typically moves a centre by 0.1 eV, or by 0.3 for an early metal's d and 0.7 for a metal's p."}, "notes": ["Our DFT code projects the states on free atoms' orbitals, made orthogonal by Löwdin's method, and our own script averages over energy, so counts and shares are approximate.", "A shell's centre is the mean energy of the middle 80% of its filled states, over all its element's atoms, and its marks are the means around their 10% and 90% points. Its count includes its share of the bonds, so a formally empty shell has one too.", "What a shell has below the lowest energy that is counted, as in the 2s bands of N, O and F, is left out, so its count can be short.", "Energies are from the valence-band top, and states are counted down to −12 eV, or −17 for Ge 4s. A shell may have gaps between its marks, so its centre is a mean and needn't be a level. Weight in a distant band can pull a mark far out, and the centre too.", "The shares of the highest filled and the lowest empty state are means over any states that are degenerate with them. Those within 0.3 eV can differ, since a flatter band nearby can outweigh that state.", "The empty d shell of Sr is projected on for the shares, and not for the counts.", "The d shell of Sr is wide enough to take in part of the neighbours' states, so its weight in the filled states can be too high.", "The remaining notes are on the crystal's structure and ground state.", "The gap in r²SCAN is typically 20 to 30% too narrow, by our tests."], "caution": "Some of these results are doubtful; see the notes after them.", "structure": {"cell": {"a": 5.958, "b": 7.81, "c": 5.611, "beta": 111.27}, "sites": [["Sr", "4e", 0.1542, 0.0956, 0.3255], ["Ge", "4e", 0.399, 0.6441, 0.4078], ["N", "4e", 0.2731, 0.0795, 0.9237], ["N", "4e", 0.2954, 0.6821, 0.0605]], "relaxed_in": "r²SCAN", "starting_structure": "a calculated one from the Open Quantum Materials Database"}, "values": {"filled_shells": {"Ge 4s": {"electrons_per_atom": 0.9, "centre_eV": -9.74, "lower_mark_eV": -16.1, "upper_mark_eV": -4.8}, "Ge 4p": {"electrons_per_atom": 1.2, "centre_eV": -3.5, "lower_mark_eV": -5.4, "upper_mark_eV": -1.6}, "N 2p": {"electrons_per_atom": 4.5, "centre_eV": -1.85, "lower_mark_eV": -5.2, "upper_mark_eV": -0.3}}, "shares_within_0.3_eV_of_the_valence_band_top_percent": {"N 2p": 90, "Sr 4d": 5, "Ge 4p": 1, "the rest": 4}, "shares_within_0.3_eV_of_the_conduction_band_bottom_percent": {"N 2p": 11, "Ge 4s": 7, "Sr 4d": 4, "Ge 4p": 1, "the rest": 77}, "shares_of_the_highest_filled_state_percent": {"N 2p": 93, "Sr 4d": 4, "the rest": 3}, "shares_of_the_lowest_empty_state_percent": {"N 2p": 8, "Ge 4s": 7, "Sr 4d": 3, "Ge 4p": 1, "the rest": 82}}, "ground_state": {"method": "r²SCAN", "program": "our DFT code", "energy_above_hull_meV_per_atom": 30, "magnetic_order": "none"}, "notes_on_the_results": {"notes": ["The rest of the states lies in shells that aren't named, such as most elements' outer s, or in no orbital, as between the atoms. At the conduction-band bottom it is so large that the named shells are a poor description. Most metals' empty p shells aren't projected on, so their neighbours' counts and shares take in part of that weight.", "The remaining notes are on the crystal's structure and ground state.", "The crystal lies 30 meV per atom above another structure of this formula, one from Alexandria in space group C2/c."]}, "run_times": {"this_property": ["Our DFT code, r²SCAN single point with density of states, 2 runs (16 atoms, 100 k-points, 770-point k-mesh for the density of states): 32 s each on 16 vCPUs (AMD EPYC).", "Of these, the runs added for the analysis of the shells (methods run: r²SCAN) used 8.5 vCPU-minutes.", "Of these, the runs added for the analysis of the band edges (methods run: r²SCAN) used 8.5 vCPU-minutes.", "A calculation may also rest on runs that weren't added for it."]}}